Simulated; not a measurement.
{"formula": "NiSeO2", "space_group": "P1", "property": "refractive index and optical absorption", "method": {"name": "r²SCAN+U by independent particles, moved to HSE06's gap, without excitons, local fields, phonons or spin–orbit coupling", "program": "dft", "known_error": "We have no test on magnets, and in our tests on 54 other crystals with direct gaps over 1.2 eV, it missed the refractive index measured below the gap by 3% on average."}, "notes": ["In a magnet one shift for all transitions is crude, and those within an ion's own shell, which colour many such crystals, are missing.", "The onsets share the error of HSE06's gap. In our tests on 44 magnetic insulators of 3d metals, HSE06 missed the measured gap, mostly an edge of absorption, by 0.7 eV on average, and was usually too wide.", "The remaining notes are on the crystal's structure and ground state.", "In our tests on oxides of divalent Mn or Ni, the gap in r²SCAN with a U was mostly too narrow, by up to 1.8 eV.", "r²SCAN+U can choose the wrong magnetic order, or give one to a crystal that really has none."], "structure": {"cell": {"a": 3.778, "b": 5.505, "c": 5.833, "alpha": 79.81, "beta": 80.79, "gamma": 85.1}, "sites": [["Ni", "1a", 0, 0, 0], ["Ni", "1a", 0.2577, 0.4126, 0.1699], ["Se", "1a", 0.4406, 0.9246, 0.2762], ["Se", "1a", 0.9565, 0.505, 0.7476], ["O", "1a", 0.1987, 0.6816, 0.8797], ["O", "1a", 0.2202, 0.2439, 0.7284], ["O", "1a", 0.2791, 0.6207, 0.4018], ["O", "1a", 0.7772, 0.3469, 0.0662]], "relaxed_in": "r²SCAN+U (U = 2.4 eV on Ni)", "starting_structure": "a calculated one from the Alexandria database"}, "values": {"refractive_index_at_long_wavelengths": 2.22, "electronic_permittivity": 4.92, "refractive_index_at_589_nm": 2.36, "refractive_index_at_589_nm_by_polarisation": {"at 28° from c": 2.22, "at 40° from a": 2.28, "at 49° from b": 2.57}, "birefringence_at_long_wavelengths": 0.304, "birefringence_at_589_nm": 0.351, "abbe_number": 8.9, "onset_of_direct_absorption_at_1_per_μm_eV": 2.82, "onset_above_band_gap_eV": 0.05, "onset_of_direct_absorption_at_10_per_μm_eV": 3.14, "direct_absorption_at_589_nm_per_μm": 0, "efficiency_of_an_ideal_solar_cell_0.5_μm_thick_by_direct_absorption_percent": 6.7}, "ground_state": {"method": "r²SCAN+U", "program": "dft", "energy_above_hull_meV_per_atom": 327, "magnetic_order": "antiferromagnetic"}, "notes_on_the_results": {"notes": ["Every transition is moved up by 0.87 eV, which makes the least direct gap 2.81 eV, as in HSE06. The band gap in HSE06 is 2.77 eV, and without phonons nothing is absorbed between the two.", "The transition across r²SCAN+U's least direct gap is weak: its Kane energy 2|p|²/m is 0.03 eV, as a mean over polarisations. The first transition at that point whose mean Kane energy is 1 eV or more lies 2.11 eV higher.", "Some polarisation reaches 1 per μm at 2.81 eV, and at 2.94 eV all of them do, a spread of 0.13 eV. The first polarisation lies at 37° from c and the last at 35° from b, 84° apart.", "Up to 10 eV, the mean ε₂, smoothed by 0.1 eV, has peaks of 3.6 at 3.7 eV, 3.6 at 4.3 eV, 4.4 at 6.1 eV and 4.5 at 8.0 eV.", "Sunlight (AM1.5G) offers 3.3 mA/cm² above the band gap of 2.77 eV, of which a film 500 nm thick on a mirror, with no reflection at its front, absorbs 3.0. With only the radiative loss of a perfect absorber with that gap, a film's efficiency would be 6.7%."]}, "run_times": {"this_property": ["HSE06 single point with band energies (16 atoms, 36 k-points, bands at 9 k-points, spin-polarised): 68 s on 16 vCPUs (AMD EPYC).", "r²SCAN+U single point with independent-particle optics (16 atoms, 180 k-points, 162 bands, k·p interpolation between the k-points, spin-polarised): 2.5 min on 16 vCPUs (AMD EPYC).", "r²SCAN+U single point with independent-particle optics (16 atoms, 180 k-points, 1 k-point for the optics, 44 empty bands, spin-polarised): 2.1 min on 16 vCPUs (AMD EPYC).", "Together these used 93 vCPU-minutes."]}}